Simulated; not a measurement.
{"formula": "ZnSnP14", "space_group": "Pnma", "property": "self-trapping of a carrier as a small polaron", "of": {"carrier": "hole"}, "method": {"name": "r²SCAN supercell at one k-point, searched from several distortions in PBEsol, with the carrier's self-interaction avoided by taking its energy from an orbital of the distorted, neutral cell and its forces from a run with a twentieth of it", "program": "VASP 6.6.1, with our DFT code for the permittivities", "known_error": "In 34 cases in oxides and halides, of which only three were free holes, it agreed with measurement on whether a carrier traps itself."}, "notes": ["A starting distortion around a single atom was calculated for Sn and P, and for no other element.", "Only a few of the crystal's bonds and sites were distorted, so a trap elsewhere isn't ruled out.", "The values leave out spin–orbit coupling.", "The remaining notes are on the crystal's structure and ground state.", "The gap in r²SCAN is typically 20 to 30% too narrow, by our tests."], "structure": {"cell": {"a": 12.928, "b": 9.809, "c": 10.717}, "sites": [["Zn", "4c", 0.1728, 0.25, -0.0061], ["Sn", "4c", 0.3252, 0.25, 0.5936], ["P", "4c", 0.0262, 0.25, 0.8453], ["P", "4c", 0.0951, 0.25, 0.3946], ["P", "4c", 0.3168, 0.25, 0.8468], ["P", "4c", 0.4516, 0.25, 0.2228], ["P", "8d", 0.0239, 0.5776, 0.8521], ["P", "8d", 0.0573, 0.0825, 0.7135], ["P", "8d", 0.0874, 0.5773, 0.4101], ["P", "8d", 0.1434, 0.0523, 0.1242], ["P", "8d", 0.1869, 0.0785, 0.3204]], "relaxed_in": "r²SCAN", "starting_structure": "a calculated one from the Materials Project"}, "values": {"trapping_energy_eV": 0.0}, "ground_state": {"method": "r²SCAN", "program": "our DFT code", "energy_above_hull_meV_per_atom": 0, "magnetic_order": "none"}, "notes_on_the_results": {"notes": ["The supercell has 64 atoms, and its images lie 9.8 Å apart. In that cell, at one mean-value k-point, away from Γ, VASP relaxed seven starting distortions with PBEsol, in which none bound the hole, and then the likeliest of them with r²SCAN. In r²SCAN, at that k-point, the undistorted cell's highest filled orbital is 74% on P and 21% on Sn, counting only what lies within spheres about the atoms.", "No self-trapped hole was found. From the likeliest starting structure it spread too far to count as localised in both functionals, even when the forces that it exerts on the atoms were artificially increased. So the trapping energy is given as 0. A large polaron, wider than the cell, isn't ruled out."]}, "run_times": {"this_property": ["Our DFT code, r²SCAN single point (64 atoms, 8 k-points): 13 s on 16 vCPUs (AMD EPYC).", "Our DFT code, r²SCAN DFPT Γ-point phonons, permittivity and Born charges with their ground state (64 atoms, 24 k-points, further k-points of its own for the field's response): 15 min on 16 vCPUs (AMD EPYC).", "Our DFT code, r²SCAN DFPT Γ-point phonons with their ground state (64 atoms, 72 k-points): 50 min on 16 vCPUs (AMD EPYC)."]}}